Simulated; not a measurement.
{"material": "amorphous SiO₂/largely crystalline HfO₂ with an oxide layer of 75% Rb and 25% Mg", "family": "dipole layers between amorphous silica and largely crystalline hafnia", "design": {"dopant": "Rb", "codopant": "Mg", "share": 25}, "added_cations_1e14_per_cm2": {"Mg": 1.81, "Rb": 5.44}, "method": "Learned potentials made this structure. NEP89 quenched the two films, and PET-MAD relaxed them, and then, with every mass set to 25 u, melted the middle of the stack at 5000 K, held it at 3200 K for 4.5 ps, cooled it to 1400 K in 9 ps and then to 100 K, and relaxed it. r²SCAN at 500 eV (PAW, Γ point, dipole correction) then relaxed it for up to 12 steps, towards 0.12 eV/Å. Atoms tagged 0 stayed where the potentials put them, and those tagged 2 moved as one body. The undoped stacks' and crystalline oxides' values were calculated beforehand in the DFT code, with the same PAW files. A threshold shift is the vacuum step of a blank, which is the same stack with a layer of HfO₂, less this stack's.", "check_against_measurements": "This method missed its check: for six elements, differences between mean shifts were 0.32 V off, where 0.25 was allowed and predicting no change gives 0.44. That supports a large change's direction, and not its size. The other quantities are unchecked. No measured shift was compared for Rb.", "limits": "There is no silicon channel, gate metal or fixed charge, and the layer was put at the interface by hand. The potentials have no explicit long-range electrostatics. PET-MAD's energies favour large dipoles more than r²SCAN's do, so it probably exaggerates differences between layers. The slab's free faces can set its gap. The melt's height is fixed by an assumed volume for each oxide, which the added thickness mostly repeats.", "note": "This is one small glass. Its step scatters from glass to glass by 0.6 to 1.2 V, depending on the layer, so only the mean of many is a prediction. A state's shares are as the DFT code divides it among the atoms, and another division would give other shares.", "zero_of_the_shifts": "The blank only adds HfO₂ to HfO₂, which should shift nothing, yet its vacuum step lies 0.26 ± 0.05 V from that of the stack with no layer, for an unknown cause. So the zero of these shifts is unsure by about that much, and those from the blank were mostly more negative than the measured ones.", "threshold_shift_of_all_cells_V": {"mean": -1.719, "standard_error": 0.12, "cells": 122, "mean_from_the_stack_with_no_layer": -1.463}, "r2SCAN": {"vacuum_step_hafnia_less_silica_eV": 1.0, "slab_gap_eV": 2.596, "highest_filled_state_shares": {"O": 0.92, "Si": 0.0, "Hf": 0.04, "Rb": 0.03, "Mg": 0.0}, "lowest_empty_state_shares": {"O": 0.61, "Si": 0.23, "Hf": 0.0, "Rb": 0.16, "Mg": 0.0}, "threshold_shift_V": -2.026, "largest_force_left_eV_per_angstrom": 0.269, "dopants": {"Mg": {"effective_coordination_number": 4.93, "oxygen_bond_angstrom": 2.041, "share_of_its_oxygens_on_Si": 0.11, "share_of_its_oxygens_on_Hf": 0.89}, "Rb": {"effective_coordination_number": 5.24, "oxygen_bond_angstrom": 2.909, "share_of_its_oxygens_on_Si": 0.61, "share_of_its_oxygens_on_Hf": 0.43}}, "Si_O_Si_bridges": 46, "oxygens_on_one_Si": 4, "O_O_bonds": 0}, "structure_from_the_learned_potentials": {"cell_angstrom": [10.5, 10.5, 29.0], "elements": "O Si O Si O O O O O O Si O Si O O O O Si O Si O O O Si O O Si O O O O Si Si Si O O Si O Si O O O O O O O Si Si Si O Si O Si Si O Si O O O O Si O Si Si O O O O O O Si O O Hf O O O O O O O Hf O O Hf O O Hf Hf Hf Hf O O O O O Hf O O O O O Hf O Hf Hf Hf O Hf O Hf Hf O O O Hf O Hf Hf O O O O Hf O O O O O O Hf O O Hf O O Hf O O Hf Hf O O O Rb O Mg O O O Rb Rb Rb Mg Rb O Rb", "tags": "1000110001011011010110111001100111110001110011100010011110000100000001001121121222111222111222112121122121211221121121122122122221122211211222111111111111111", "positions_angstrom": [[1.194, 3.038, 10.517], [8.499, 0.38, 6.407], [6.005, 5.307, 8.0], [9.253, 5.872, 6.942], [6.821, 2.091, 12.021], [6.957, 3.77, 9.936], [2.183, 1.842, 8.188], [8.112, 10.235, 7.85], [0.698, 2.908, 6.268], [6.156, 9.02, 9.294], [9.8, 2.844, 7.115], [9.523, 9.157, 9.665], [0.963, 1.928, 9.345], [5.594, 0.103, 7.381], [3.277, 3.355, 12.012], [8.98, 0.739, 11.232], [1.512, 9.627, 7.857], [6.481, 8.486, 10.783], [10.091, 1.973, 8.451], [9.189, 7.558, 9.72], [4.366, 3.881, 9.722], [7.318, 10.379, 5.395], [6.717, 0.997, 9.719], [4.164, 4.44, 11.236], [6.822, 9.821, 11.701], [7.854, 5.862, 6.11], [1.434, 7.113, 6.093], [2.308, 7.909, 12.057], [3.014, 8.322, 9.757], [1.994, 0.681, 5.828], [9.397, 4.352, 7.481], [0.657, 7.738, 11.96], [10.136, 10.19, 10.756], [1.634, 3.163, 12.17], [0.281, 6.98, 13.309], [5.063, 7.92, 11.39], [5.011, 2.874, 6.192], [5.503, 6.865, 5.892], [4.252, 7.87, 5.9], [7.76, 7.476, 10.597], [10.456, 7.025, 10.645], [0.896, 0.507, 10.155], [9.069, 6.907, 8.206], [4.816, 9.271, 5.184], [0.128, 9.287, 12.015], [3.484, 5.886, 11.015], [7.011, 3.758, 11.594], [2.5, 8.381, 8.248], [2.096, 2.129, 6.584], [8.59, 2.023, 6.385], [3.516, 7.482, 11.06], [5.71, 4.23, 5.611], [5.738, 3.947, 8.876], [1.135, 5.76, 14.089], [8.193, 4.357, 12.382], [7.361, 0.803, 11.211], [1.202, 4.562, 12.923], [1.685, 7.072, 7.713], [0.053, 6.23, 5.974], [9.991, 10.393, 6.101], [1.025, 9.971, 6.327], [5.574, 4.484, 12.022], [6.66, 10.376, 8.563], [6.28, 5.552, 6.399], [3.852, 8.416, 7.367], [5.303, 1.534, 5.31], [3.381, 3.003, 6.158], [5.571, 2.79, 7.737], [1.128, 8.597, 5.498], [1.317, 1.882, 13.018], [5.718, 0.02, 5.758], [2.946, 6.941, 5.407], [10.095, 2.768, 17.968], [8.092, 9.258, 18.625], [6.374, 9.21, 21.996], [1.161, 2.52, 19.993], [3.589, 7.84, 18.589], [6.372, 3.964, 21.997], [0.216, 5.359, 15.322], [8.124, 3.637, 23.808], [8.124, 8.889, 23.809], [4.622, 5.078, 22.291], [1.515, 8.151, 16.688], [1.166, 0.024, 20.097], [9.949, 1.509, 19.58], [9.873, 9.212, 21.993], [1.13, 1.195, 23.756], [8.122, 10.326, 22.283], [2.616, 6.529, 19.705], [2.88, 1.515, 19.618], [8.259, 3.862, 17.91], [9.876, 1.237, 21.802], [4.624, 1.195, 23.755], [2.87, 3.965, 21.998], [6.12, 2.711, 17.874], [4.651, 10.491, 19.987], [4.624, 10.325, 22.284], [4.67, 2.594, 19.977], [1.121, 3.635, 23.816], [9.869, 10.478, 18.151], [8.168, 7.839, 20.063], [6.373, 6.488, 21.806], [2.872, 7.741, 23.387], [9.741, 5.347, 18.118], [2.872, 2.488, 23.383], [4.747, 4.054, 18.371], [9.873, 2.491, 23.384], [1.062, 7.85, 19.75], [1.039, 9.312, 18.347], [1.118, 8.888, 23.81], [1.123, 5.076, 22.29], [9.786, 6.613, 19.698], [9.654, 7.963, 17.983], [2.875, 1.242, 21.795], [8.095, 0.038, 20.153], [3.28, 6.894, 16.51], [4.619, 3.635, 23.811], [6.547, 6.518, 19.692], [4.705, 9.436, 18.039], [9.876, 3.96, 21.997], [8.116, 1.198, 23.753], [1.028, 5.305, 20.221], [1.129, 6.448, 23.759], [1.122, 10.328, 22.282], [8.179, 5.332, 20.233], [2.878, 6.491, 21.803], [2.871, 9.216, 22.001], [9.872, 6.487, 21.806], [8.125, 6.447, 23.761], [2.014, 5.786, 17.882], [6.346, 1.457, 19.555], [6.371, 1.238, 21.797], [4.624, 8.885, 23.809], [6.374, 7.739, 23.388], [4.38, 5.235, 16.728], [8.107, 2.504, 19.58], [9.873, 7.744, 23.385], [6.618, 5.203, 18.251], [6.293, 8.093, 18.435], [6.371, 2.49, 23.381], [8.125, 5.077, 22.288], [4.623, 6.445, 23.765], [6.506, 0.048, 17.994], [2.934, 3.074, 18.177], [8.041, 6.094, 14.682], [4.358, 8.594, 16.221], [1.045, 4.017, 18.675], [2.8, 0.06, 18.0], [4.563, 5.52, 19.988], [8.023, 3.77, 16.04], [5.637, 3.265, 15.049], [3.843, 0.855, 10.438], [9.271, 2.568, 14.057], [0.282, 6.535, 16.918], [2.295, 9.694, 14.517], [2.562, 6.317, 14.623], [1.596, 2.73, 15.888]]}, "structure_after_r2SCAN": {"cell_angstrom": [10.5, 10.5, 29.0], "elements": "O Si O Si O O O O O O Si O Si O O O O Si O Si O O O Si O O Si O O O O Si Si Si O O Si O Si O O O O O O O Si Si Si O Si O Si Si O Si O O O O Si O Si Si O O O O O O Si O O Hf O O O O O O O Hf O O Hf O O Hf Hf Hf Hf O O O O O Hf O O O O O Hf O Hf Hf Hf O Hf O Hf Hf O O O Hf O Hf Hf O O O O Hf O O O O O O Hf O O Hf O O Hf O O Hf Hf O O O Rb O Mg O O O Rb Rb Rb Mg Rb O Rb", "tags": "1000110001011011010110111001100111110001110011100010011110000100000001001121121222111222111222112121122121211221121121122122122221122211211222111111111111111", "positions_angstrom": [[1.139, 3.01, 10.393], [8.499, 0.38, 6.407], [6.005, 5.307, 8.0], [9.253, 5.872, 6.942], [6.753, 2.032, 12.034], [6.923, 3.74, 9.952], [2.183, 1.842, 8.188], [8.112, 10.235, 7.85], [0.698, 2.908, 6.268], [6.186, 8.997, 9.271], [9.8, 2.844, 7.115], [9.481, 9.123, 9.685], [0.966, 1.85, 9.305], [5.594, 0.103, 7.381], [3.13, 3.4, 11.962], [8.953, 0.699, 11.248], [1.512, 9.627, 7.857], [6.464, 8.459, 10.768], [10.091, 1.973, 8.451], [9.168, 7.522, 9.743], [4.333, 3.931, 9.668], [7.318, 10.379, 5.395], [6.723, 0.985, 9.714], [4.092, 4.416, 11.199], [6.788, 9.791, 11.697], [7.854, 5.862, 6.11], [1.434, 7.113, 6.093], [2.294, 7.895, 12.084], [2.979, 8.31, 9.763], [1.994, 0.681, 5.828], [9.397, 4.352, 7.481], [0.634, 7.671, 11.987], [10.107, 10.148, 10.781], [1.502, 3.097, 12.016], [0.276, 6.886, 13.324], [5.03, 7.914, 11.367], [5.011, 2.874, 6.192], [5.503, 6.865, 5.892], [4.252, 7.87, 5.9], [7.729, 7.432, 10.59], [10.443, 6.985, 10.649], [0.865, 0.441, 10.132], [9.069, 6.907, 8.206], [4.816, 9.271, 5.184], [0.095, 9.221, 12.029], [3.433, 5.878, 10.99], [6.94, 3.72, 11.625], [2.5, 8.381, 8.248], [2.096, 2.129, 6.584], [8.59, 2.023, 6.385], [3.483, 7.459, 11.061], [5.71, 4.23, 5.611], [5.738, 3.947, 8.876], [0.702, 5.392, 13.944], [8.131, 4.314, 12.389], [7.329, 0.778, 11.209], [0.78, 4.405, 12.62], [1.685, 7.072, 7.713], [0.053, 6.23, 5.974], [9.991, 10.393, 6.101], [1.025, 9.971, 6.327], [5.484, 4.417, 12.0], [6.66, 10.376, 8.563], [6.28, 5.552, 6.399], [3.852, 8.416, 7.367], [5.303, 1.534, 5.31], [3.381, 3.003, 6.158], [5.571, 2.79, 7.737], [1.128, 8.597, 5.498], [1.336, 1.743, 12.796], [5.718, 0.02, 5.758], [2.946, 6.941, 5.407], [9.659, 1.585, 17.962], [7.681, 8.038, 18.573], [5.949, 7.929, 21.904], [0.784, 1.286, 19.907], [3.266, 6.559, 18.553], [5.947, 2.682, 21.905], [-0.374, 4.901, 14.997], [7.7, 2.356, 23.716], [7.699, 7.607, 23.717], [4.197, 3.796, 22.199], [1.172, 7.007, 16.708], [0.745, -1.208, 20.026], [9.542, 0.297, 19.537], [9.448, 7.93, 21.9], [0.706, -0.086, 23.664], [7.698, 9.045, 22.19], [2.19, 5.26, 19.623], [2.476, 0.284, 19.535], [7.866, 2.655, 17.924], [9.451, -0.045, 21.709], [4.2, -0.086, 23.663], [2.445, 2.683, 21.906], [5.774, 1.519, 17.854], [4.254, 9.241, 19.928], [4.2, 9.044, 22.191], [4.244, 1.366, 19.867], [0.696, 2.354, 23.724], [9.429, 9.293, 18.103], [7.759, 6.59, 19.98], [5.948, 5.206, 21.714], [2.448, 6.46, 23.295], [9.313, 4.193, 17.969], [2.448, 1.207, 23.291], [4.346, 2.842, 18.265], [9.449, 1.209, 23.292], [0.666, 6.591, 19.673], [0.592, 8.113, 18.337], [0.694, 7.607, 23.718], [0.698, 3.794, 22.198], [9.379, 5.366, 19.618], [9.265, 6.8, 17.938], [2.451, -0.04, 21.703], [7.653, -1.201, 20.081], [2.923, 5.778, 16.498], [4.194, 2.354, 23.719], [6.135, 5.286, 19.614], [4.32, 8.214, 18.054], [9.451, 2.679, 21.904], [7.691, -0.083, 23.661], [0.606, 4.036, 20.099], [0.704, 5.166, 23.667], [0.697, 9.046, 22.19], [7.758, 4.062, 20.096], [2.453, 5.21, 21.711], [2.447, 7.934, 21.909], [9.448, 5.206, 21.714], [7.7, 5.166, 23.669], [1.605, 4.576, 17.74], [5.944, 0.231, 19.523], [5.946, -0.044, 21.705], [4.2, 7.603, 23.717], [5.949, 6.458, 23.296], [3.972, 4.02, 16.565], [7.698, 1.276, 19.575], [9.449, 6.462, 23.293], [6.19, 4.045, 18.111], [5.92, 6.866, 18.34], [5.946, 1.208, 23.289], [7.7, 3.796, 22.196], [4.198, 5.163, 23.673], [6.091, -1.153, 17.916], [2.547, 1.834, 18.018], [6.755, 5.163, 15.567], [4.029, 7.448, 16.183], [0.671, 2.744, 18.547], [2.411, -1.191, 17.958], [4.144, 4.247, 19.877], [7.658, 2.564, 16.036], [5.69, 1.1, 15.263], [3.495, 0.522, 11.428], [9.235, 2.429, 13.944], [-0.162, 5.469, 16.829], [1.933, 8.913, 15.022], [2.178, 5.462, 14.604], [1.824, 2.581, 15.504]]}, "run_times": ["melt and quench of 2 cells with the learned potential PET-MAD, 64 runs (157 atoms): 2,213 to 6,063 s each on 4 vCPUs (AMD EPYC, Intel Xeon).", "r²SCAN relaxation, 122 runs (157 atoms): 121 to 1,077 s each on 16 vCPUs (AMD EPYC, Intel Xeon).", "HSE06 single point, 4 runs (157 atoms): 434 to 821 s each on 16 vCPUs (AMD EPYC, Intel Xeon)."]}